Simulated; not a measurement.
{"property": "core-level binding energies and their shifts (XPS)", "surface": "bare Ge(100), with buckled dimers (p(2×2))", "species": "Ru(EtCp)2 (bis(ethylcyclopentadienyl)ruthenium), adsorbed whole. Its Ru is bonded to 3 Ge of the surface; 2 of its C are each bonded to 1 Ge of the surface. Within the adsorbate 3 Ru–C bonds opened.", "structure_from": "r²SCAN+rVV10 in our DFT code relaxed it, after a search with a learned potential. It's the lowest structure found in which the adsorbate stays whole, and its reactions, which may lead lower, weren't searched for. In that functional it lies at -1.56 eV from the clean slab and the free adsorbate.", "series": ["Core levels after adsorption of compounds of Ru on bare Ge(100), with buckled dimers (p(2×2)), changing the ligands", "Core levels after adsorption of Ru(EtCp)2 on Ge(100), changing how the surface is ended"], "slab": "The slab was cut from the bulk crystal, with 7 atomic layers and an H-capped back. The lowest 2 layers and their H are held. Here its cell has 56 Ge, 34 H, Ru and 14 C in all, on 1.28 nm², which makes 0.78 of the added species per nm². The p(2×2) buckling stands in for the real face's closely related c(4×2).", "definition": "A binding energy is the energy that takes one electron out of that atom's core shell, with the other electrons relaxed and the nuclei held, as in the main line of an X-ray photoelectron spectrum (XPS). It counts from the clean face's vacuum level, with the substrate's own lines held where they are on the clean face, as spectra are aligned in practice. A measured spectrum counts from the sample's Fermi level, and so lies several eV lower, so it's the distances between the lines here, the substrate's included, that compare with one. A shift is this line less the other, so that a positive one is a higher binding energy. Its initial-state part is the change in the depth of the shell's Kohn–Sham level without a hole, and its final-state part is the rest, which is negative where the hole is better screened. Satellites, multiplets and vibrations are left out.", "method": "Plane-wave PAW DFT in VASP 6.6.1, in r²SCAN, HSE06 and PBEsol, all on that one structure, with a cutoff of 450 eV, real-space projectors, Gaussian smearing of 0.05 eV, a shifted 2×2 mesh, and the Coulomb kernel cut off across the vacuum. The PAW files are Ge_d, H, Ru and C. Each energy is the difference of two self-consistent total energies, with and without the hole (ΔSCF). The hole is spherical and has no spin, and the rest of the core is frozen. The runs have no spin. The electron leaves the slab. Our own classical correction turns the thin slab, with a hole in every cell, into a thick solid with one hole. It treats the hole as a charge in a layered dielectric (after Komsa and Pasquarello, Phys. Rev. Lett. 110, 095505, 2013), whose permittivity is the slab's own answer to a field in r²SCAN. With a hole the bands' fillings are held, with few or no empty bands, so VASP's warnings of too few bands and of their order are expected. The energy is minimised until a step gains under 3 meV, or for at most 16 steps (twice, if those still gain over 30), in PBEsol from the ground state's orbitals, and then in each other functional from the last one's. That aims at the state which grows out of the ground state, though where the hole pulls an empty level down, electrons can drift into it. Ge's 3d shell is in the valence, so a hole in its 3p shell stands in for one in 3d. HSE06 took one point of that mesh, plus r²SCAN's change from there to the whole mesh. Charges are Bader's, from critic2, and count the hole's own. They're only a rough guide to a shift, since a hole makes its atom's basin swell, and the border between two atoms of one element moves easily. So a species' gain of Bader electrons overstates what the hole draws from the slab, most of all where its atom is bonded to the surface. A bond here is a distance within about 0.4 Å of the sum of two covalent radii.", "scale": "The calculation gives only differences, so each functional is made to match one measured line of each element, which no shift depends on: Ru 3d5/2 at 280 eV from the Fermi level in ruthenium (as given by the X-Ray Data Booklet), with HSE06 made to match r²SCAN on RuCp2 gas instead; C 1s at 290.84 eV in CH4 gas (as given by Wang and Chong, 2025); Ge 3d5/2 at 36.85 eV in GeH4 gas (our estimate from the unresolved doublet's 36.9 eV in Perry and Jolly, 1973, on a later calibration). ", "known_errors": "Our lab check was on bare and ended faces of Si, Ge, diamond and SiC, small organic molecules on Si and Ge, and bare III–V faces. r²SCAN missed 31 measured shifts between two lines of one element in one sample by 0.12 eV on average, or 25% of their mean size (HSE06 by 0.12 eV and PBEsol by 0.14 eV), and by 0.6 at most, and had the right sign in 24 of the 25 of 0.2 eV or more. It missed 6 distances between lines of unlike elements by 0.17 eV on average, or 0.06% (HSE06 by 0.16 eV and PBEsol by 0.24 eV), and by 0.3 at most. In a change of those from one species or surface to another it missed by 0.23 eV, or 25% of the changes' mean size. That met our own marks. It had no case like this one, with such a species on this sort of substrate, so these values' errors may be larger. A transition metal's own line in a compound is less sure: r²SCAN missed 6 measured shifts of Ti, Cr, Fe and Co between gases by 0.45 eV on average, or 18% (HSE06 by 0.30 eV). The scale of Ru is set in a metallic crystal, and carries over to other materials less well. On such scales r²SCAN's binding energies of gases were off from measurements by -0.1 to +0.1 eV for Sn, -1.2 to -0.3 eV for Ti, -1.1 to -0.3 eV for Cr, +0.3 to +0.4 eV for Fe and +0.2 to +0.9 eV for Co (at most 0.3%), and no other element was tested. A distance between such a line and another element's has that error too, and shifts between like compounds should be surer. On the molecules by which we chose the PAW files, r²SCAN's shifts differed on average from those of all-electron PySCF, whose whole core relaxes, by 0.34 eV for Ru (5%; 3 molecules; 0.07 eV in the final-state part alone), 0.05 eV for C (1%; 10 molecules; 0.03 eV in the final-state part alone) and 0.04 eV for Ge (1%; 5 molecules; 0.10 eV in the final-state part alone). In tests on a few insulators and semiconductors, a line moved by 0.03 eV on average and 0.16 at most with the holes twice as far apart, at the same coverage (21 holes, in PBEsol); by 0.03 eV on average and 0.10 at most with a thicker slab (9 holes, in PBEsol); by 0.01 eV on average and 0.08 at most with a finer k-mesh (15 holes, in PBEsol); by 0.03 eV on average and 0.13 at most with a cutoff of 600 eV and exact projectors (9 holes, in r²SCAN). No shift of a surface species from a free molecule was checked against measurements, and such a one also has the error of the face's vacuum level. The lines are for this coverage, and include the field of the species in the other cells. In three PBEsol tests outside metals, a quarter of the coverage moved a line by 0.14 to 0.37 eV, or 14 to 27% of the species' change to the vacuum level. A line also depends on its structure: bonds 0.02 Å shorter moved one molecule's Hf 4f by 0.22 eV.", "doubts_on_the_structure": ["It counts as whole, but has 3 Ru–C bonds stretched by over 18%, and so has gone part of the way to a reaction."], "substrate": {"about": "Its own lines are of a hole on one atom near the clean slab's middle, which is only 4 Å under its outermost atoms, moved by their initial-state shifts to the mean of that element's atoms there.", "binding_energy_eV": {"Ge 3d5/2": {"r²SCAN": 33.8, "HSE06": 33.82, "PBEsol": 33.82}}, "standard_deviation_of_those_atoms'_levels_in_r²SCAN_eV": {"Ge": 0.07}, "electronic_permittivity_in_the_slab's_middle_in_r²SCAN": 16.0, "change_of_the_vacuum_level_from_the_clean_face's_in_r²SCAN_eV": -1.2}, "lines": [{"line": "Ru 3d5/2", "atom": "Ru1", "which_is": "Ru in Ru(EtCp)2, bonded to 7 C, and to 3 Ge of the surface", "atoms_like_it_with_itself": 1, "bond_lengths_ang": {"C": "2.20 to 2.27", "surface Ge": [2.54, 2.59, 2.73]}, "height_over_the_clean_face's_outermost_heavy_atom_ang": 0.9, "binding_energy_eV": {"r²SCAN": 285.25, "HSE06": 285.16, "PBEsol": 285.02}, "shifts": [{"from": "free Ru(EtCp)2's Ru bonded to 10 C", "eV": {"r²SCAN": -0.23, "HSE06": -0.33, "PBEsol": -0.41}, "initial-state_part_in_r²SCAN_eV": 2.22, "final-state_part_in_r²SCAN_eV": -2.45}], "in_r²SCAN": {"bader_charge_without_and_with_the_hole_e": [0.33, 0.04], "species'_gain_of_bader_electrons_with_the_hole": 0.71, "correction_for_the_hole's_images_already_included_eV": 2.38}}, {"line": "C 1s", "atom": "C2", "which_is": "C in Ru(EtCp)2, bonded to H and 2 C, and to Ge of the surface", "atoms_like_it_with_itself": 2, "bond_lengths_ang": {"H": [1.09], "C": [1.41, 1.49], "surface Ge": [2.34]}, "height_over_the_clean_face's_outermost_heavy_atom_ang": 1.0, "binding_energy_eV": {"r²SCAN": 289.15, "HSE06": 289.16, "PBEsol": 289.15}, "shifts": [{"from": "free Ru(EtCp)2's C bonded to H, 2 C and Ru (the mean of 2 such atoms, at 289.76 eV in r²SCAN)", "eV": {"r²SCAN": -0.61, "HSE06": -0.69, "PBEsol": -0.75}, "initial-state_part_in_r²SCAN_eV": 1.32, "final-state_part_in_r²SCAN_eV": -1.93}], "in_r²SCAN": {"bader_charge_without_and_with_the_hole_e": [-0.24, -1.23], "species'_gain_of_bader_electrons_with_the_hole": 0.47, "range_of_the_like_atoms'_initial-state_shifts_from_this_one_eV": [0.0, 0.11], "correction_for_the_hole's_images_already_included_eV": 2.51}}, {"line": "C 1s", "atom": "C3", "which_is": "C in Ru(EtCp)2, bonded to H, 2 C and Ru", "atoms_like_it_with_itself": 2, "bond_lengths_ang": {"H": [1.08], "C": [1.44, 1.49], "Ru": [2.22]}, "height_over_the_clean_face's_outermost_heavy_atom_ang": 0.2, "binding_energy_eV": {"r²SCAN": 288.98, "HSE06": 289.03, "PBEsol": 289.01}, "shifts": [{"from": "free Ru(EtCp)2's C bonded to H, 2 C and Ru (the mean of 2 such atoms, at 289.87 eV in r²SCAN)", "eV": {"r²SCAN": -0.89, "HSE06": -0.92, "PBEsol": -0.99}, "initial-state_part_in_r²SCAN_eV": 1.15, "final-state_part_in_r²SCAN_eV": -2.04}], "in_r²SCAN": {"bader_charge_without_and_with_the_hole_e": [-0.12, -1.17], "species'_gain_of_bader_electrons_with_the_hole": 0.39, "correction_for_the_hole's_images_already_included_eV": 2.47}}, {"line": "C 1s", "atom": "C4", "which_is": "C in Ru(EtCp)2, bonded to H, 2 C and Ru", "atoms_like_it_with_itself": 4, "bond_lengths_ang": {"H": [1.08], "C": [1.42, 1.44], "Ru": [2.2]}, "height_over_the_clean_face's_outermost_heavy_atom_ang": 3.0, "binding_energy_eV": {"r²SCAN": 289.92, "HSE06": 289.98, "PBEsol": 289.89}, "shifts": [{"from": "free Ru(EtCp)2's C bonded to H, 2 C and Ru (the mean of 4 such atoms, at 289.82 eV in r²SCAN, which lie from 289.76 to 289.88)", "eV": {"r²SCAN": 0.1, "HSE06": 0.08, "PBEsol": -0.06}, "initial-state_part_in_r²SCAN_eV": 1.85, "final-state_part_in_r²SCAN_eV": -1.75}], "in_r²SCAN": {"bader_charge_without_and_with_the_hole_e": [-0.15, -1.21], "species'_gain_of_bader_electrons_with_the_hole": 0.49, "range_of_the_like_atoms'_initial-state_shifts_from_this_one_eV": [-0.15, 0.09], "correction_for_the_hole's_images_already_included_eV": 2.62}}, {"line": "C 1s", "atom": "C5", "which_is": "C in Ru(EtCp)2, bonded to 3 C and Ru", "atoms_like_it_with_itself": 1, "bond_lengths_ang": {"C": [1.43, 1.44, 1.49], "Ru": [2.26]}, "height_over_the_clean_face's_outermost_heavy_atom_ang": 2.9, "doubt": "Its energy was slow to settle, probably as electrons drifted into a level that the hole pulls down. So every functional's value may include some or all of that transfer, and a measured line may be split, or lie higher. ", "binding_energy_eV": {"r²SCAN": 290.04, "HSE06": 290.11, "PBEsol": 290.05}, "shifts": [{"from": "free Ru(EtCp)2's C bonded to 3 C and Ru", "eV": {"r²SCAN": 0.08, "HSE06": 0.05, "PBEsol": -0.08}, "initial-state_part_in_r²SCAN_eV": 1.86, "final-state_part_in_r²SCAN_eV": -1.78}], "in_r²SCAN": {"bader_charge_without_and_with_the_hole_e": [-0.02, -1.19], "species'_gain_of_bader_electrons_with_the_hole": 0.48, "correction_for_the_hole's_images_already_included_eV": 2.64}}, {"line": "C 1s", "atom": "C6", "which_is": "C in Ru(EtCp)2, bonded to 3 C", "atoms_like_it_with_itself": 1, "bond_lengths_ang": {"C": [1.41, 1.43, 1.49]}, "height_over_the_clean_face's_outermost_heavy_atom_ang": 1.6, "doubt": "Its energy was slow to settle, probably as electrons drifted into a level that the hole pulls down. So every functional's value may include some or all of that transfer, and a measured line may be split, or lie higher. ", "binding_energy_eV": {"r²SCAN": 289.33, "HSE06": 289.48, "PBEsol": 289.36}, "shifts": [{"from": "free Ru(EtCp)2's C bonded to 3 C and Ru", "eV": {"r²SCAN": -0.62, "HSE06": -0.58, "PBEsol": -0.76}, "initial-state_part_in_r²SCAN_eV": 1.7, "final-state_part_in_r²SCAN_eV": -2.32}], "in_r²SCAN": {"bader_charge_without_and_with_the_hole_e": [-0.03, -1.2], "species'_gain_of_bader_electrons_with_the_hole": 0.49, "correction_for_the_hole's_images_already_included_eV": 2.48}}, {"line": "C 1s", "atom": "C7", "which_is": "C in Ru(EtCp)2, bonded to 2 H and 2 C", "atoms_like_it_with_itself": 2, "bond_lengths_ang": {"H": [1.1, 1.1], "C": [1.49, 1.52]}, "height_over_the_clean_face's_outermost_heavy_atom_ang": 2.6, "binding_energy_eV": {"r²SCAN": 290.13, "HSE06": 290.13, "PBEsol": 290.03}, "shifts": [{"from": "free Ru(EtCp)2's C bonded to 2 H and 2 C", "eV": {"r²SCAN": -0.31, "HSE06": -0.34, "PBEsol": -0.45}, "initial-state_part_in_r²SCAN_eV": 1.3, "final-state_part_in_r²SCAN_eV": -1.61}], "in_r²SCAN": {"bader_charge_without_and_with_the_hole_e": [0.07, -1.11], "species'_gain_of_bader_electrons_with_the_hole": 0.28, "range_of_the_like_atoms'_initial-state_shifts_from_this_one_eV": [0.0, 0.15], "correction_for_the_hole's_images_already_included_eV": 2.76}}, {"line": "C 1s", "atom": "C8", "which_is": "C in Ru(EtCp)2, bonded to 3 H and C", "atoms_like_it_with_itself": 2, "bond_lengths_ang": {"H": [1.09, 1.09, 1.09], "C": [1.52]}, "height_over_the_clean_face's_outermost_heavy_atom_ang": 2.7, "binding_energy_eV": {"r²SCAN": 289.99, "HSE06": 289.95, "PBEsol": 289.88}, "shifts": [{"from": "free Ru(EtCp)2's C bonded to 3 H and C", "eV": {"r²SCAN": -0.28, "HSE06": -0.34, "PBEsol": -0.4}, "initial-state_part_in_r²SCAN_eV": 1.16, "final-state_part_in_r²SCAN_eV": -1.44}], "in_r²SCAN": {"bader_charge_without_and_with_the_hole_e": [-0.04, -1.13], "species'_gain_of_bader_electrons_with_the_hole": 0.24, "range_of_the_like_atoms'_initial-state_shifts_from_this_one_eV": [0.0, 0.13], "correction_for_the_hole's_images_already_included_eV": 2.82}}, {"line": "Ge 3d5/2", "atom": "Ge9", "which_is": "surface Ge bonded to 4 Ge, and to Ru of the species", "atoms_like_it_with_itself": 1, "bond_lengths_ang": {"Ge": [2.45, 2.46, 2.48, 2.5], "species Ru": [2.73]}, "height_over_the_clean_face's_outermost_heavy_atom_ang": -1.9, "binding_energy_eV": {"r²SCAN": 33.88, "HSE06": 33.94, "PBEsol": 33.89}, "shifts": [{"from": "the substrate's own line", "eV": {"r²SCAN": 0.08, "HSE06": 0.11, "PBEsol": 0.07}, "initial-state_part_in_r²SCAN_eV": 0.11, "final-state_part_in_r²SCAN_eV": -0.03}], "in_r²SCAN": {"bader_charge_without_and_with_the_hole_e": [-0.1, -0.41], "correction_for_the_hole's_images_already_included_eV": 2.36}}, {"line": "Ge 3d5/2", "atom": "Ge10", "which_is": "surface Ge bonded to 3 Ge, and to Ru of the species", "atoms_like_it_with_itself": 2, "bond_lengths_ang": {"Ge": [2.5, 2.51, 2.6], "species Ru": [2.59]}, "height_over_the_clean_face's_outermost_heavy_atom_ang": -0.5, "binding_energy_eV": {"r²SCAN": 33.69, "HSE06": 33.78, "PBEsol": 33.72}, "shifts": [{"from": "the substrate's own line", "eV": {"r²SCAN": -0.11, "HSE06": -0.04, "PBEsol": -0.1}, "initial-state_part_in_r²SCAN_eV": 0.07, "final-state_part_in_r²SCAN_eV": -0.18}], "in_r²SCAN": {"bader_charge_without_and_with_the_hole_e": [0.07, -0.25], "range_of_the_like_atoms'_initial-state_shifts_from_this_one_eV": [0.0, 0.07], "correction_for_the_hole's_images_already_included_eV": 2.35}}, {"line": "Ge 3d5/2", "atom": "Ge11", "which_is": "surface Ge bonded to 3 Ge, and to C of the species", "atoms_like_it_with_itself": 2, "bond_lengths_ang": {"Ge": [2.43, 2.49, 2.59], "species C": [2.34]}, "height_over_the_clean_face's_outermost_heavy_atom_ang": -0.6, "binding_energy_eV": {"r²SCAN": 33.78, "HSE06": 33.86, "PBEsol": 33.79}, "shifts": [{"from": "the substrate's own line", "eV": {"r²SCAN": -0.02, "HSE06": 0.04, "PBEsol": -0.03}, "initial-state_part_in_r²SCAN_eV": 0.0, "final-state_part_in_r²SCAN_eV": -0.02}], "in_r²SCAN": {"bader_charge_without_and_with_the_hole_e": [0.16, -0.12], "range_of_the_like_atoms'_initial-state_shifts_from_this_one_eV": [0.0, 0.16], "correction_for_the_hole's_images_already_included_eV": 2.38}}], "agreement_of_the_functionals": {"shifts_whose_sign_they_agree_on": 6, "shifts_whose_sign_they_disagree_on": 0, "other_shifts_within_0.1_eV_of_zero_in_one_or_more": 5, "their_mean_span": "0.12 eV, or 41% of the shifts' mean size"}, "clean_face's_top_atoms'_binding_energies_in_r²SCAN_eV": ["Ge bonded to 3 Ge, 0.0 Å deep: 33.29", "Ge bonded to 4 Ge, 1.6 Å deep: 33.65", "Ge bonded to 3 Ge, 0.8 Å deep: 33.86"], "structure": {"about": "In Å, with z along the outward normal. The atoms with lines are numbered, and the rest of the species and the slab's nearest atoms follow.", "cell_ang": [[11.313, 0.0, 0.0], [0.0, 11.313, 0.0], [0.0, 0.0, 25.0]], "atoms": ["Ru1 0.00 0.00 0.00", "C2 -1.46 2.99 0.17", "C3 -1.94 0.85 -0.68", "C4 -0.60 -0.13 2.11", "C5 0.53 0.75 2.06", "C6 -2.67 2.57 0.76", "C7 -3.44 3.34 1.77", "C8 1.60 3.05 1.85", "Ge9 0.17 -0.24 -2.72", "Ge10 -0.61 -2.15 -1.32", "Ge11 -2.02 4.55 -1.48", "C 1.63 -0.02 1.58", "C 0.60 2.15 2.57", "C -0.20 -1.43 1.69", "C 1.19 -1.35 1.32", "H 2.64 0.33 1.45", "H -0.40 2.59 2.54", "H 0.86 2.10 3.64", "H 2.62 2.68 1.96", "H 1.57 4.06 2.25", "H 1.39 3.09 0.78", "H -1.59 0.16 2.43", "H -0.81 -2.32 1.68", "H 1.79 -2.18 0.98", "C -3.06 1.32 0.19", "C -4.46 2.53 2.56", "C -0.95 1.90 -0.69", "H -3.70 0.63 0.74", "H -2.75 3.85 2.44", "H -3.97 4.15 1.24", "H -3.99 1.71 3.11", "H -5.22 2.11 1.90", "H -4.98 3.16 3.28", "H -0.82 3.72 0.67", "H -0.40 2.18 -1.57", "H -2.20 0.27 -1.55", "Ge -4.63 1.93 -1.39", "Ge -2.88 2.76 -2.88", "Ge 1.98 0.75 -1.39", "Ge 1.64 -1.70 -4.05", "Ge -1.33 1.24 -4.02", "Ge 0.06 5.54 -2.43", "Ge -2.66 -3.15 -2.36", "Ge -3.70 6.41 -0.81", "Ge 1.03 -4.11 -0.83", "Ge -6.46 3.68 -0.78", "Ge -7.62 -1.07 -1.66", "Ge 1.53 4.05 -3.77", "Ge -1.31 6.87 -3.98", "Ge -5.53 -0.13 -2.49", "Ge -4.07 -1.66 -3.79", "Ge -4.28 4.20 -4.18"]}, "run_times": ["the ground state of a slab in VASP, in PBEsol and then r²SCAN, with its answer to a field (105 atoms): 1,309 s on 16 vCPUs (Intel Xeon).", "the ground state of a slab in VASP, in PBEsol and then r²SCAN and then HSE06 (105 atoms): 2,993 s on 16 vCPUs (AMD EPYC).", "a core hole of a slab in VASP, in PBEsol and then r²SCAN, 11 runs (105 atoms): 548 to 1,098 s each on 16 vCPUs (AMD EPYC, Intel Xeon).", "a core hole of a slab in VASP, in PBEsol and then r²SCAN and then HSE06, 11 runs (105 atoms): 1,419 to 3,597 s each on 16 vCPUs (AMD EPYC, Intel Xeon)."]}